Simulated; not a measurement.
{"formula": "Rb2NaNpS4", "space_group": "P2/m", "property": "Bader charges", "method": {"name": "r²SCAN+rVV10, with Bader's analysis of the density", "program": "our DFT code", "known_error": "In our tests on over 100 crystals, our DFT code's and VASP's mean charges of an element differed by 0.01 e in the median, and by about 0.3 e at most, in perchlorates, where our DFT code's match a calculation with all the electrons."}, "notes": ["Sites are numbered by element in the order of the structure's list, and are given only where an element's atoms differ by 0.05 e or more.", "A Bader charge is not an oxidation state: in a salt it's usually smaller, and in an alloy it also counts how the atoms share the space.", "Our own script averages the atoms' charges, and gives any maximum of the density on a bond between two like atoms of a non-metal or metalloid to those atoms.", "The values leave out spin–orbit coupling.", "The remaining notes are on the crystal's structure and ground state.", "A partly filled 5f shell has several states in r²SCAN, and a calculation can end in one that is up to 0.1 eV per atom above the lowest, with another gap and another ranking of the magnetic orders.", "The ground state's moments on neptunium are the spins alone, without the orbital moments that spin–orbit coupling brings. The real moments on neptunium, and their order, may be quite different, or they may vanish.", "r²SCAN puts the filled 5f levels of neptunium too high and the empty ones too low, so the real gap may be much wider than r²SCAN's.", "With spin–orbit coupling a gap in r²SCAN+rVV10 is usually too narrow, so it needn't be nearer the real one than the gap without.", "r²SCAN+rVV10 can choose the wrong magnetic order, or give one to a crystal that really has none."], "values": {"mean_charges_e": {"Rb": 0.8, "Na": 0.86, "Np": 2.05, "S": -1.13}, "charges_of_unlike_sites_e": {"S1": -1.07, "S2": -1.18}, "mean_basin_volumes_Å3": {"Rb": 27.7, "Na": 9.2, "Np": 18.7, "S": 33.5}}, "structure": {"cell": {"a": 7.012, "b": 4.122, "c": 7.874, "beta": 107.24}, "sites": [["Rb", "1a", 0, 0, 0], ["Rb", "1e", 0.5, 0.5, 0], ["Na", "1f", 0, 0.5, 0.5], ["Np", "1g", 0.5, 0, 0.5], ["S", "2m", 0.2689, 0, 0.6905], ["S", "2n", 0.2876, 0.5, 0.3078]], "relaxed_in": "r²SCAN+rVV10", "starting_structure": "a calculated one from the Alexandria database"}, "ground_state": {"method": "r²SCAN+rVV10", "program": "our DFT code", "energy_above_hull_meV_per_atom": 62, "magnetic_order": "antiferromagnetic"}, "run_times": {"this_property": ["Our DFT code, r²SCAN+rVV10 single point with Bader charges (16 atoms, 100 k-points, spin-polarised): 61 s on 16 vCPUs (Intel Xeon)."]}}